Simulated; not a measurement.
{"material": "amorphous SiO₂/largely crystalline HfO₂ with an oxide layer of 75% Ge and 25% Th", "family": "dipole layers between amorphous silica and largely crystalline hafnia", "design": {"dopant": "Ge", "codopant": "Th", "share": 25}, "added_cations_1e14_per_cm2": {"Ge": 5.44, "Th": 1.81}, "method": "Learned potentials made this structure. NEP89 quenched the two films, and PET-MAD relaxed them, and then, with every mass set to 25 u, melted the middle of the stack at 5000 K, held it at 3200 K for 4.5 ps, cooled it to 1400 K in 9 ps and then to 100 K, and relaxed it. r²SCAN at 500 eV (PAW, Γ point, dipole correction) then relaxed it for up to 12 steps, towards 0.12 eV/Å. Atoms tagged 0 stayed where the potentials put them, and those tagged 2 moved as one body. The undoped stacks' and crystalline oxides' values were calculated beforehand in the DFT code, with the same PAW files. A threshold shift is the vacuum step of a blank, which is the same stack with a layer of HfO₂, less this stack's.", "check_against_measurements": "This method missed its check: for six elements, differences between mean shifts were 0.32 V off, where 0.25 was allowed and predicting no change gives 0.44. That supports a large change's direction, and not its size. The other quantities are unchecked. No measured shift was compared for Ge. No measured shift was compared for Th.", "limits": "There is no silicon channel, gate metal or fixed charge, and the layer was put at the interface by hand. The potentials have no explicit long-range electrostatics. PET-MAD's energies favour large dipoles more than r²SCAN's do, so it probably exaggerates differences between layers. The slab's free faces can set its gap. The melt's height is fixed by an assumed volume for each oxide, which the added thickness mostly repeats.", "note": "This is one small glass. Its step scatters from glass to glass by 0.6 to 1.2 V, depending on the layer, so only the mean of many is a prediction. A state's shares are as the DFT code divides it among the atoms, and another division would give other shares.", "zero_of_the_shifts": "The blank only adds HfO₂ to HfO₂, which should shift nothing, yet its vacuum step lies 0.26 ± 0.05 V from that of the stack with no layer, for an unknown cause. So the zero of these shifts is unsure by about that much, and those from the blank were mostly more negative than the measured ones. This layer's mean shift is negative from the blank and positive from the stack with no layer, so the calculation doesn't show which way it moves a threshold.", "threshold_shift_of_all_cells_V": {"mean": -0.106, "standard_error": 0.07, "cells": 124, "mean_from_the_stack_with_no_layer": 0.166}, "r2SCAN": {"vacuum_step_hafnia_less_silica_eV": -1.937, "slab_gap_eV": 3.89, "highest_filled_state_shares": {"Si": 0.05, "O": 0.95, "Hf": 0.0, "Ge": 0.0, "Th": 0.0}, "lowest_empty_state_shares": {"Si": 0.03, "O": 0.53, "Hf": 0.33, "Ge": 0.09, "Th": 0.02}, "threshold_shift_V": 0.689, "largest_force_left_eV_per_angstrom": 0.043, "dopants": {"Ge": {"effective_coordination_number": 4.12, "oxygen_bond_angstrom": 1.765, "share_of_its_oxygens_on_Si": 0.52, "share_of_its_oxygens_on_Hf": 0.24}, "Th": {"effective_coordination_number": 5.84, "oxygen_bond_angstrom": 2.356, "share_of_its_oxygens_on_Si": 0.08, "share_of_its_oxygens_on_Hf": 0.67}}, "Si_O_Si_bridges": 42, "oxygens_on_one_Si": 12, "O_O_bonds": 0}, "structure_from_the_learned_potentials": {"cell_angstrom": [10.5, 10.5, 29.0], "elements": "Si O O O O O O Si O Si O O Si O Si Si O O O O O O O Si O Si Si Si O Si O O Si O Si O O O Si Si O O O O O O Si Si O O O O O O Si Si O O O O O Si Si O O O O Si O Si O Si Hf O O Hf O O Hf Hf Hf O O Hf O O Hf O O O O O O Hf Hf O O Hf O O O O O O O O Hf O O Hf O O Hf Hf O O Hf O O O O O O Hf O Hf O O O Hf O O O Hf Hf Hf Hf O O O O O Hf Hf Ge O O O O Ge Ge O Ge O O Ge Ge O O Th O Th O O O O O O", "tags": "111010101010111010011001010101100011111010010110000111001101001101000001211112221112221121212212111211121112221221221211222121111212212121212222111111111111111111111111", "positions_angstrom": [[0.054, 5.162, 10.876], [4.457, 0.422, 13.501], [1.415, 5.434, 9.998], [4.388, 4.452, 5.948], [2.582, 7.059, 11.636], [7.135, 4.186, 5.881], [1.797, 2.108, 12.038], [8.097, 5.47, 6.256], [6.318, 1.736, 14.521], [2.338, 1.19, 5.692], [6.153, 1.41, 9.676], [5.652, 2.505, 7.325], [5.523, 6.281, 8.871], [6.931, 6.611, 9.647], [7.591, 2.218, 15.393], [0.326, 8.301, 8.317], [8.876, 9.134, 11.476], [5.387, 7.601, 7.926], [7.51, 8.94, 6.859], [4.987, 8.432, 12.861], [1.782, 6.422, 14.25], [2.685, 3.723, 7.66], [7.8, 0.941, 7.45], [0.595, 2.266, 10.948], [9.202, 10.196, 5.304], [4.703, 1.498, 10.454], [0.176, 9.542, 5.635], [1.857, 6.023, 12.638], [9.549, 5.746, 5.555], [5.101, 9.939, 12.331], [9.168, 5.608, 10.292], [5.148, 8.707, 5.664], [6.307, 1.23, 8.097], [0.181, 9.492, 7.249], [2.51, 6.708, 9.99], [5.633, 4.203, 14.039], [9.265, 7.782, 8.869], [2.618, 4.596, 12.531], [8.466, 6.378, 9.08], [5.132, 10.328, 5.92], [7.308, 3.493, 16.374], [1.743, 5.409, 5.72], [5.978, 4.854, 8.162], [3.539, 1.979, 9.431], [0.517, 6.892, 7.527], [4.468, 6.717, 14.62], [2.26, 3.164, 13.198], [0.481, 6.482, 5.953], [0.49, 7.967, 5.167], [2.345, 2.781, 5.235], [3.814, 0.568, 5.375], [4.049, 6.22, 9.606], [1.862, 7.905, 9.153], [10.042, 1.035, 11.194], [2.765, 4.144, 6.09], [6.256, 7.944, 6.595], [10.329, 3.615, 11.279], [7.5, 8.192, 13.569], [8.501, 5.274, 7.832], [4.375, 10.477, 10.987], [6.557, 0.323, 5.257], [7.849, 10.387, 6.188], [7.942, 9.516, 12.785], [0.309, 9.6, 9.573], [1.267, 0.123, 5.063], [1.008, 2.333, 9.401], [5.297, 0.058, 7.546], [2.272, 2.344, 8.405], [1.971, 1.234, 7.276], [5.749, 4.013, 6.771], [7.004, 6.656, 5.976], [9.873, 10.051, 10.684], [9.95, 2.221, 23.502], [4.316, 2.373, 18.254], [7.004, 2.089, 18.44], [0.38, 5.805, 19.894], [9.808, 0.467, 20.177], [3.552, 3.97, 23.929], [2.11, 7.468, 22.407], [4.701, 5.718, 23.495], [3.113, 3.963, 18.614], [7.106, 0.444, 20.33], [1.712, 5.629, 18.352], [9.948, 5.72, 23.511], [5.95, 5.719, 21.91], [5.992, 0.468, 23.876], [0.43, 2.246, 19.796], [1.797, 3.948, 20.291], [8.801, 7.471, 23.937], [7.112, 5.528, 18.107], [8.804, 0.477, 23.937], [1.827, 0.551, 20.198], [8.802, 3.969, 23.932], [4.699, 9.216, 23.501], [0.493, 9.306, 19.725], [0.7, 9.213, 21.925], [8.143, 0.861, 16.232], [8.184, 3.73, 18.381], [10.462, 3.793, 16.542], [0.743, 3.972, 23.875], [7.044, 7.416, 20.279], [9.877, 7.477, 19.577], [9.754, 4.201, 19.639], [3.228, 9.217, 22.113], [9.794, 9.596, 18.094], [7.095, 9.367, 18.202], [2.961, 7.37, 18.549], [8.479, 2.221, 22.113], [0.744, 0.47, 23.875], [7.365, 7.47, 22.404], [1.863, 7.42, 20.263], [3.552, 7.468, 23.928], [9.951, 9.22, 23.512], [5.846, 5.742, 19.746], [8.478, 9.222, 22.126], [3.224, 5.719, 22.112], [8.395, 0.48, 18.659], [0.707, 2.219, 21.92], [7.109, 3.964, 20.182], [9.512, 2.132, 18.304], [0.698, 5.723, 21.924], [3.231, 2.217, 22.119], [5.993, 3.975, 23.876], [5.615, 2.201, 19.832], [3.553, 0.466, 23.932], [5.971, 9.188, 19.837], [1.786, 2.295, 18.299], [2.174, 9.244, 18.394], [5.351, 9.155, 15.519], [7.366, 0.471, 22.409], [4.62, 0.274, 19.608], [8.477, 5.721, 22.122], [5.992, 7.465, 23.871], [1.248, 5.334, 16.241], [7.363, 3.972, 22.404], [3.044, 0.685, 18.365], [4.699, 2.218, 23.508], [3.474, 2.621, 14.084], [5.953, 2.225, 21.925], [4.398, 5.702, 18.203], [0.742, 7.471, 23.885], [5.953, 9.214, 21.918], [2.114, 3.968, 22.403], [2.116, 0.467, 22.404], [9.398, 10.392, 15.308], [2.498, 7.181, 16.546], [9.406, 8.737, 15.651], [8.864, 2.661, 14.474], [4.998, 2.477, 11.734], [4.025, 10.216, 15.055], [5.947, 7.884, 14.393], [3.495, 0.535, 16.432], [5.144, 2.613, 13.491], [10.138, 6.28, 16.954], [2.665, 9.184, 14.504], [2.972, 7.558, 14.929], [10.432, 2.638, 15.261], [3.024, 4.367, 16.508], [1.06, 3.533, 14.247], [8.534, 7.632, 17.391], [6.737, 6.844, 15.67], [5.446, 5.001, 16.061], [0.324, 0.935, 15.463], [8.867, 0.013, 13.644], [6.678, 10.322, 12.188], [0.29, 5.932, 12.29], [4.617, 7.727, 19.562], [4.592, 4.041, 20.081]]}, "structure_after_r2SCAN": {"cell_angstrom": [10.5, 10.5, 29.0], "elements": "Si O O O O O O Si O Si O O Si O Si Si O O O O O O O Si O Si Si Si O Si O O Si O Si O O O Si Si O O O O O O Si Si O O O O O O Si Si O O O O O Si Si O O O O Si O Si O Si Hf O O Hf O O Hf Hf Hf O O Hf O O Hf O O O O O O Hf Hf O O Hf O O O O O O O O Hf O O Hf O O Hf Hf O O Hf O O O O O O Hf O Hf O O O Hf O O O Hf Hf Hf Hf O O O O O Hf Hf Ge O O O O Ge Ge O Ge O O Ge Ge O O Th O Th O O O O O O", "tags": "111010101010111010011001010101100011111010010110000111001101001101000001211112221112221121212212111211121112221221221211222121111212212121212222111111111111111111111111", "positions_angstrom": [[0.068, 5.192, 10.904], [4.495, 0.536, 13.533], [1.437, 5.457, 10.037], [4.388, 4.452, 5.948], [2.59, 7.127, 11.637], [7.135, 4.186, 5.881], [1.86, 2.201, 12.078], [8.097, 5.47, 6.256], [6.363, 1.876, 14.519], [2.338, 1.19, 5.692], [6.16, 1.435, 9.674], [5.652, 2.505, 7.325], [5.529, 6.283, 8.875], [6.94, 6.606, 9.642], [7.618, 2.352, 15.414], [0.326, 8.301, 8.317], [8.904, 9.207, 11.529], [5.387, 7.601, 7.926], [7.51, 8.94, 6.859], [5.013, 8.536, 12.914], [1.784, 6.552, 14.268], [2.685, 3.723, 7.66], [7.8, 0.941, 7.45], [0.653, 2.315, 10.988], [9.202, 10.196, 5.304], [4.718, 1.556, 10.459], [0.176, 9.542, 5.635], [1.867, 6.112, 12.66], [9.549, 5.746, 5.555], [5.132, 10.039, 12.372], [9.185, 5.606, 10.292], [5.148, 8.707, 5.664], [6.307, 1.23, 8.097], [0.181, 9.492, 7.249], [2.522, 6.736, 10.0], [5.639, 4.331, 14.056], [9.27, 7.779, 8.875], [2.65, 4.697, 12.591], [8.474, 6.375, 9.082], [5.132, 10.328, 5.92], [7.303, 3.604, 16.415], [1.743, 5.409, 5.72], [5.978, 4.854, 8.162], [3.548, 2.002, 9.429], [0.517, 6.892, 7.527], [4.476, 6.854, 14.695], [2.298, 3.259, 13.244], [0.481, 6.482, 5.953], [0.49, 7.967, 5.167], [2.345, 2.781, 5.235], [3.814, 0.568, 5.375], [4.056, 6.239, 9.617], [1.858, 7.917, 9.152], [10.149, 1.052, 11.256], [2.765, 4.144, 6.09], [6.256, 7.944, 6.595], [10.36, 3.647, 11.324], [7.527, 8.304, 13.623], [8.501, 5.274, 7.832], [4.397, 10.549, 11.028], [6.557, 0.323, 5.257], [7.849, 10.387, 6.188], [7.973, 9.62, 12.83], [0.286, 9.61, 9.572], [1.267, 0.123, 5.063], [1.028, 2.362, 9.427], [5.297, 0.058, 7.546], [2.272, 2.344, 8.405], [1.971, 1.234, 7.276], [5.749, 4.013, 6.771], [7.004, 6.656, 5.976], [9.926, 10.085, 10.728], [9.915, 2.358, 23.562], [4.315, 2.511, 18.315], [7.004, 2.226, 18.5], [0.38, 5.941, 19.941], [9.8, 0.603, 20.239], [3.517, 4.107, 23.989], [2.075, 7.606, 22.467], [4.666, 5.855, 23.555], [3.116, 4.098, 18.675], [7.094, 0.584, 20.391], [1.722, 5.761, 18.401], [9.913, 5.858, 23.571], [5.915, 5.856, 21.97], [5.957, 0.605, 23.936], [0.429, 2.386, 19.847], [1.786, 4.09, 20.349], [8.766, 7.609, 23.997], [7.124, 5.662, 18.158], [8.769, 0.614, 23.997], [1.817, 0.691, 20.254], [8.766, 4.106, 23.992], [4.664, 9.353, 23.561], [0.487, 9.44, 19.775], [0.665, 9.351, 21.985], [8.16, 1.001, 16.265], [8.187, 3.864, 18.428], [10.484, 3.922, 16.588], [0.708, 4.109, 23.935], [7.023, 7.551, 20.344], [9.87, 7.606, 19.638], [9.752, 4.339, 19.686], [3.193, 9.354, 22.173], [9.79, 9.72, 18.163], [7.108, 9.492, 18.275], [2.95, 7.504, 18.591], [8.444, 2.359, 22.173], [0.709, 0.608, 23.935], [7.33, 7.608, 22.464], [1.862, 7.545, 20.317], [3.517, 7.606, 23.988], [9.916, 9.357, 23.572], [5.853, 5.878, 19.791], [8.443, 9.36, 22.186], [3.189, 5.856, 22.172], [8.396, 0.614, 18.721], [0.672, 2.357, 21.98], [7.103, 4.101, 20.24], [9.513, 2.267, 18.363], [0.663, 5.861, 21.983], [3.196, 2.355, 22.178], [5.958, 4.113, 23.936], [5.613, 2.334, 19.885], [3.518, 0.604, 23.992], [5.96, 9.327, 19.897], [1.786, 2.427, 18.356], [2.169, 9.379, 18.455], [5.397, 9.299, 15.552], [7.331, 0.609, 22.469], [4.614, 0.407, 19.651], [8.442, 5.859, 22.182], [5.957, 7.602, 23.931], [1.25, 5.474, 16.29], [7.328, 4.109, 22.463], [3.042, 0.818, 18.41], [4.664, 2.356, 23.568], [3.524, 2.726, 14.117], [5.918, 2.362, 21.985], [4.411, 5.827, 18.25], [0.707, 7.608, 23.945], [5.918, 9.352, 21.978], [2.079, 4.106, 22.463], [2.08, 0.605, 22.464], [9.407, 10.516, 15.353], [2.499, 7.328, 16.585], [9.398, 8.87, 15.726], [8.9, 2.805, 14.519], [5.022, 2.562, 11.727], [4.062, 10.348, 15.091], [5.973, 8.008, 14.445], [3.55, 0.65, 16.492], [5.183, 2.738, 13.481], [10.147, 6.404, 17.043], [2.693, 9.322, 14.549], [2.968, 7.689, 14.958], [10.462, 2.757, 15.313], [3.023, 4.505, 16.56], [1.095, 3.623, 14.287], [8.531, 7.761, 17.452], [6.741, 6.971, 15.738], [5.441, 5.124, 16.081], [0.34, 1.052, 15.522], [8.905, 0.121, 13.681], [6.709, 10.424, 12.231], [0.301, 5.987, 12.307], [4.613, 7.878, 19.578], [4.585, 4.18, 20.143]]}, "run_times": ["melt and quench of 2 cells with the learned potential PET-MAD, 64 runs (168 atoms): 2,076 to 5,942 s each on 4 vCPUs (AMD EPYC, Intel Xeon).", "r²SCAN relaxation, 127 runs (168 atoms): 163 to 1,431 s each on 16 vCPUs (AMD EPYC, Intel Xeon).", "HSE06 single point, 4 runs (168 atoms): 518 to 877 s each on 16 vCPUs (AMD EPYC, Intel Xeon)."]}